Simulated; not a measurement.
{"formula": "Ba2TiSi2O8", "space_group": "P4bm", "property": "phonon spectrum", "method": {"name": "harmonic phonons by finite displacements in r²SCAN", "program": "Our DFT code for the forces and phonopy 4.13 for the interpolation, with our own scripts for the force constants and sums", "known_error": "In our tests of r²SCAN, 11 of 136 crystals with a measured structure had an imaginary mode, and in 7 crystals whose lowest mode was at 20i to 73i cm⁻¹, VASP's lay within 9 cm⁻¹ of it."}, "notes": ["The LO–TO splitting is from Born charges and ε∞ found by perturbation theory in our DFT code with r²SCAN.", "The optical frequencies at Γ are without the shift of the longitudinal modes.", "The zone's boundary is listed only where a wave doubles the cell.", "A negative frequency is an imaginary one.", "Wavevectors q are in the reciprocal axes of the conventional cell.", "The remaining notes are on the crystal's structure and ground state.", "In a wide-gap oxide of Ti, V, Nb, Ta, Mo or W, the gap in r²SCAN is typically 0 to 15% below the measured edge of absorption, by our tests."], "caution": "Some of these results are doubtful; see the notes after them.", "values": {"has_imaginary_modes": true, "most_imaginary_frequency_cm-1": -33, "most_imaginary_at": "q = (1/4, 1/4, 1/2)", "highest_frequency_cm-1": 1093, "optical_frequencies_at_gamma_cm-1": [45, 58, 58, 79, 81, 81, 92, 100, 112, 117, 117, 119, 119, 134, 145, 146, 158, 162, 162, 166, 186, 186, 197, 197, 218, 218, 221, 235, 258, 267, 267, 268, 279, 313, 313, 338, 338, 341, 366, 373, 373, 382, 382, 405, 445, 450, 468, 469, 471, 471, 490, 538, 538, 569, 574, 574, 580, 660, 670, 861, 865, 866, 866, 881, 907, 907, 930, 957, 975, 975, 1001, 1018, 1018, 1035, 1037], "highest_longitudinal_frequency_at_gamma_cm-1": 1093, "frequencies_at_zone_boundary_cm-1": {"Z": [29, 29, 42, 71, 79, 79, 84, 86, 86, 99, 99, 100, 104, 108, 126, 126, 129, 137, 143, 144, 149, 149, 162, 162, 174, 192, 192, 220, 220, 220, 224, 240, 258, 264, 264, 268, 320, 320, 337, 348, 348, 371, 371, 379, 398, 398, 408, 451, 454, 467, 470, 471, 471, 491, 531, 531, 554, 554, 565, 599, 664, 665, 867, 867, 872, 881, 889, 906, 906, 925, 969, 986, 986, 1014, 1015, 1015, 1027, 1092], "R": [39, 39, 46, 46, 72, 72, 86, 86, 93, 93, 104, 104, 105, 105, 120, 120, 132, 132, 142, 142, 151, 151, 166, 166, 180, 180, 208, 208, 224, 224, 243, 243, 258, 258, 286, 286, 308, 308, 339, 339, 351, 351, 388, 388, 390, 390, 420, 420, 463, 463, 474, 474, 500, 500, 527, 527, 543, 543, 584, 584, 668, 668, 865, 865, 878, 878, 895, 895, 932, 932, 977, 977, 992, 992, 1014, 1014, 1062, 1062], "A": [40, 40, 42, 42, 65, 65, 85, 85, 93, 93, 100, 100, 105, 105, 124, 124, 129, 129, 134, 134, 149, 149, 157, 157, 206, 206, 220, 220, 233, 233, 241, 241, 241, 241, 301, 301, 308, 308, 317, 317, 361, 361, 388, 388, 389, 389, 420, 420, 456, 456, 468, 468, 515, 515, 523, 523, 542, 542, 583, 583, 671, 671, 862, 862, 875, 875, 904, 904, 940, 940, 962, 962, 996, 996, 1033, 1033, 1045, 1045], "X": [43, 43, 50, 50, 70, 70, 76, 76, 82, 82, 98, 98, 113, 113, 121, 121, 140, 140, 151, 151, 166, 166, 174, 174, 185, 185, 210, 210, 235, 235, 254, 254, 268, 268, 284, 284, 304, 304, 344, 344, 351, 351, 373, 373, 385, 385, 424, 424, 457, 457, 484, 484, 522, 522, 533, 533, 555, 555, 584, 584, 670, 670, 863, 863, 868, 868, 896, 896, 944, 944, 966, 966, 1005, 1005, 1021, 1021, 1039, 1039], "M": [53, 53, 53, 53, 62, 62, 71, 71, 83, 83, 100, 100, 112, 112, 120, 120, 140, 140, 144, 144, 171, 171, 171, 171, 183, 183, 233, 233, 235, 235, 249, 249, 256, 256, 299, 299, 306, 306, 321, 321, 349, 349, 378, 378, 405, 405, 415, 415, 466, 466, 471, 471, 523, 523, 525, 525, 549, 549, 588, 588, 675, 675, 860, 860, 865, 865, 904, 904, 949, 949, 957, 957, 1010, 1010, 1014, 1014, 1041, 1041]}, "dispersion_cm-1": {"(ζ, 0, 0)": {"ζ = 0": [0, 0, 0, 45, 58, 75, 79, 81, 84, 92, 100, 112, 117, 118, 119, 126, 134, 145, 146, 158, 162, 167, 168, 186, 188, 197, 197, 218, 219, 221, 235, 258, 267, 268, 273, 279, 313, 314, 338, 338, 341, 366, 373, 382, 382, 405, 445, 448, 450, 468, 469, 471, 490, 508, 538, 538, 569, 574, 578, 580, 660, 670, 861, 865, 866, 875, 881, 907, 930, 957, 959, 975, 1001, 1010, 1018, 1026, 1035, 1037], "ζ = 1/4*": [26, 34, 45, 57, 58, 74, 77, 78, 83, 84, 93, 100, 114, 115, 128, 129, 131, 140, 147, 153, 160, 172, 177, 179, 189, 191, 210, 210, 220, 228, 242, 247, 262, 277, 279, 299, 308, 317, 323, 325, 360, 368, 368, 379, 382, 400, 426, 439, 450, 464, 476, 483, 504, 511, 535, 543, 554, 570, 581, 583, 664, 671, 861, 864, 866, 872, 887, 904, 935, 952, 962, 972, 1002, 1008, 1018, 1024, 1037, 1038], "ζ = 1/2": [43, 43, 50, 50, 70, 70, 76, 76, 82, 82, 98, 98, 113, 113, 121, 121, 140, 140, 151, 151, 166, 166, 174, 174, 185, 185, 210, 210, 235, 235, 254, 254, 268, 268, 284, 284, 304, 304, 344, 344, 351, 351, 373, 373, 385, 385, 424, 424, 457, 457, 484, 484, 522, 522, 533, 533, 555, 555, 584, 584, 670, 670, 863, 863, 868, 868, 896, 896, 944, 944, 966, 966, 1005, 1005, 1021, 1021, 1039, 1039]}, "(ζ, ζ, 0)": {"ζ = 0": [0, 0, 0, 45, 58, 75, 79, 81, 84, 92, 100, 112, 117, 118, 119, 126, 134, 145, 146, 158, 162, 167, 168, 186, 188, 197, 197, 218, 219, 221, 235, 258, 267, 268, 273, 279, 313, 314, 338, 338, 341, 366, 373, 382, 382, 405, 445, 448, 450, 468, 469, 471, 490, 508, 538, 538, 569, 574, 578, 580, 660, 670, 861, 865, 866, 875, 881, 907, 930, 957, 959, 975, 1001, 1010, 1018, 1026, 1035, 1037], "ζ = 1/4*": [33, 37, 42, 50, 66, 67, 68, 82, 83, 84, 89, 110, 116, 118, 127, 128, 134, 137, 145, 155, 166, 169, 173, 178, 181, 187, 216, 217, 223, 231, 242, 252, 261, 278, 278, 286, 301, 316, 324, 348, 352, 363, 371, 378, 382, 395, 432, 433, 450, 464, 466, 492, 506, 511, 536, 539, 543, 566, 584, 586, 668, 674, 861, 864, 864, 869, 892, 906, 939, 952, 960, 968, 1004, 1010, 1016, 1022, 1038, 1039], "ζ = 1/2": [53, 53, 53, 53, 62, 62, 71, 71, 83, 83, 100, 100, 112, 112, 120, 120, 140, 140, 144, 144, 171, 171, 171, 171, 183, 183, 233, 233, 235, 235, 249, 249, 256, 256, 299, 299, 306, 306, 321, 321, 349, 349, 378, 378, 405, 405, 415, 415, 466, 466, 471, 471, 523, 523, 525, 525, 549, 549, 588, 588, 675, 675, 860, 860, 865, 865, 904, 904, 949, 949, 957, 957, 1010, 1010, 1014, 1014, 1041, 1041]}, "(0, 0, ζ)": {"ζ = 0": [0, 0, 0, 45, 58, 58, 79, 81, 81, 92, 100, 112, 117, 117, 119, 119, 145, 146, 158, 162, 162, 167, 177, 186, 186, 197, 197, 218, 218, 232, 235, 262, 267, 267, 268, 282, 313, 313, 338, 338, 341, 366, 373, 373, 382, 382, 405, 445, 450, 469, 471, 471, 471, 490, 538, 538, 569, 574, 574, 599, 664, 670, 861, 866, 866, 880, 881, 907, 907, 930, 968, 975, 975, 1001, 1018, 1018, 1035, 1093], "ζ = 1/4": [27, 27, 44, 65, 65, 75, 76, 82, 82, 88, 104, 106, 109, 109, 123, 124, 124, 152, 155, 157, 157, 163, 165, 174, 174, 193, 193, 218, 218, 228, 228, 254, 259, 265, 265, 275, 319, 319, 338, 343, 343, 373, 373, 373, 389, 389, 408, 449, 451, 468, 470, 471, 471, 490, 535, 535, 564, 564, 567, 599, 664, 667, 867, 867, 867, 881, 885, 907, 907, 927, 968, 980, 980, 1007, 1017, 1017, 1031, 1093], "ζ = 1/2": [29, 29, 42, 71, 79, 79, 84, 86, 86, 99, 99, 100, 104, 108, 126, 126, 129, 137, 143, 144, 149, 149, 162, 162, 174, 192, 192, 220, 220, 220, 224, 240, 258, 264, 264, 268, 320, 320, 337, 348, 348, 371, 371, 379, 398, 398, 408, 451, 454, 467, 470, 471, 471, 491, 531, 531, 554, 554, 565, 599, 664, 665, 867, 867, 872, 881, 889, 906, 906, 925, 969, 986, 986, 1014, 1015, 1015, 1027, 1092]}}, "density_of_states": {"bin_width_cm-1": 100, "percent_of_modes": [14, 20, 13, 13, 9, 9, 3, 0, 6, 7, 7], "percent_imaginary": 0.1}, "mean_frequency_cm-1": null, "zero_point_energy_meV_per_atom": null, "vibrational_entropy_J_per_K_mol_atoms": null, "isochoric_heat_capacity_J_per_K_mol_atoms": null}, "structure": {"cell": {"a": 8.552, "c": 5.214}, "sites": [["Ba", "4c", 0.1731, 0.6731, 0], ["Ti", "2a", 0, 0, 0.4596], ["Si", "4c", 0.3719, 0.8719, 0.4831], ["O", "2a", 0, 0, 0.7833], ["O", "2b", 0.5, 0, 0.3673], ["O", "4c", 0.3736, 0.8736, 0.7884], ["O", "8d", 0.0772, 0.2073, 0.3518]], "relaxed_in": "r²SCAN", "starting_structure": "a measured one from the Crystallography Open Database"}, "ground_state": {"method": "r²SCAN", "program": "our DFT code", "energy_above_hull_meV_per_atom": 0, "magnetic_order": "none"}, "notes_on_the_results": {"notes": ["The force constants are from frozen waves at 9 distinct wavevectors, on a superlattice that is at least 17 Å across. One more wave was calculated, where the interpolation was imaginary.", "There are imaginary modes at 1 of the 10 wavevectors that were calculated. The lowest calculated mode is 33i cm⁻¹ at q = (1/4, 1/4, 1/2). It has 62% of its kinetic energy on O and 25% on Ba, and moves the atoms mostly perpendicular to c. O moves furthest. So the crystal would distort at 0 K, unless zero-point motion prevents it. Heat can make such a structure stable, which harmonic phonons can't show.", "The sums over the modes don't count as values, since they need every mode to be real. With every imaginary mode, which is 0.1% of all, taken as a real one of the same size, the sums over the zone give a mean frequency of 417 cm⁻¹, a zero-point energy of 77.5 meV per atom, and at 298 K an entropy of 21.1 and a heat capacity of 17.7 J/(K·mol of atoms). The lowest gap in the spectrum runs from 599 to 660 cm⁻¹.", "The dispersion's lines are in the reciprocal axes of the conventional cell, and run from Γ up to the wave that doubles the primitive cell. A point with * is interpolated, which is least sure for the lowest branches, and can make a real mode imaginary. At ζ = 0 the longitudinal modes have their shift for that direction. Here the interpolation may well make the lowest modes too soft."]}, "run_times": {"this_property": ["Our DFT code, r²SCAN single point, 2 runs (26 atoms): 21 s (24 k-points) and 23 s (32 k-points) on 4 vCPUs (AMD EPYC).", "Our DFT code, r²SCAN single point, 122 runs: from 7 s (26 atoms, 32 k-points) to 51 s (104 atoms, 6 k-points) on 16 vCPUs (AMD EPYC), summing to 43 min.", "Our DFT code, r²SCAN single point, 44 runs (104 atoms): from 20 s to 89 s (both of those: 8 k-points) on 16 vCPUs, summing to 32 min.", "Our DFT code, r²SCAN DFPT permittivity and Born charges with their ground state (26 atoms, 24 k-points, further k-points of its own for the field's response): 20 s on 16 vCPUs (AMD EPYC).", "phonopy, phonon spectrum and thermal properties from given force constants (26 atoms): 8 s on 4 vCPUs (Intel Xeon).", "phonopy, phonon density of states from given force constants (26 atoms): 2 s on 4 vCPUs (Intel Xeon).", "phonopy, phonon dispersion from given force constants (26 atoms): 2 s on 4 vCPUs (Intel Xeon).", "Together these used 20 vCPU-hours."]}}